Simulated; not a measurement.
{"formula": "HfCo5B2", "space_group": "Immm", "property": "relaxed structure and formation energy", "method": {"name": "r²SCAN", "program": "dft", "known_error": "On magnetic metals in our tests, it missed measured formation enthalpies by 0.08 eV per atom and volumes by 2% on average. Its competing phases and elements may have used any of our builds. Put on one zero, their energies agreed within 0.13 meV per atom in nine of ten, but about one magnetic run in fifty ended in another state."}, "notes": ["A learned potential took the relaxation's first steps, and DFT finished it. No distortion of lower symmetry was looked for, except any that an order of spins or orbitals brings, so the crystal may be unstable against one.", "The values with spin–orbit coupling rest on a further run, with no atom moved and the spins started along c. All the others leave it out.", "The hull is built from a list of measured and predicted phases of these elements, in the same method. Most of those were relaxed by a learned potential and then loosely by DFT, which in a few left the potential's cell as it was.", "In our tests the cohesive energies of 22 transition metals missed by 0.4 eV per atom on average, and a compound carries its elements' errors in proportion.", "The states at the Fermi level are averaged over about 0.1 eV.", "A label such as Co1 counts that element's sites, in the structure's order.", "The formation energy is relative to hcp Hf, ferromagnetic fcc Co (lower in r²SCAN than its usual form) and α-rhombohedral B.", "Our list of phases has no other structure of this formula, so none was compared.", "r²SCAN puts the magnetic metals Cr, Fe and Co too low in energy beside many of their compounds, so one that has been made can seem unstable, most of all where that element is among its competing phases. In our tests, the formation energies of CoSb, Co₂P, Zr₂Co, HfCo₂, FeGe, FeSi and Cr₃Si lay about 0.1 to 0.2 eV per atom above measured ones, but those of Pt's alloys with Cr or Fe (CrPt₃, FePt, FePt₃ and Fe₃Pt) lay about as far below.", "r²SCAN can give a metal moments that are too large, or that the real one lacks, and can choose the wrong order."], "values": {"formation_energy_eV_per_atom": -0.243, "energy_above_hull_meV_per_atom": 158, "cohesive_energy_eV_per_atom": 5.54, "band_gap_eV": 0.0, "states_at_fermi_level_per_eV_per_atom": 0.59, "unenhanced_sommerfeld_coefficient_mJ_per_K2_per_mol_of_atoms": 1.39, "density_g_per_cm3": 9.81, "volume_Å3_per_atom": 10.47, "magnetic_order": "ferromagnetic", "kind_of_order_is_decided_in_this_method": true, "net_moment_μB_per_formula_unit": 5.93, "formation_energy_with_spin_orbit_eV_per_atom": -0.243, "band_gap_with_spin_orbit_eV": 0.0, "states_at_fermi_level_with_spin_orbit_per_eV_per_atom": 0.59, "dimensions_of_bonding": 3, "is_polar": false, "nearest_neighbours_Å": {"Co–B": 2.09, "Hf–B": 2.6}, "neighbours": {"Hf": "4 B at 2.60 Å, 14 Co (8 at 2.83, 4 at 3.13 and 2 at 3.19 Å) and 2 Hf at 3.16 Å", "Co1": "2 B at 2.09 Å (180° apart), 8 Co at 2.37 Å and 2 Hf at 3.19 Å [2 more Co at 3.16 Å]", "Co2": "3 B (1 at 2.12 and 2 at 2.16 Å), 6 Co (4 at 2.37, 1 at 2.45 and 1 at 2.55 Å) and 3 Hf (2 at 2.83 and 1 at 3.13 Å)", "B": "7 Co (1 at 2.09, 2 at 2.12 and 4 at 2.16 Å) and 2 Hf at 2.60 Å"}, "lowest_mixture_of_other_formulas": [{"formula": "Co", "share_of_atoms": 0.625}, {"formula": "HfB2", "space_group": "P6/mmm", "share_of_atoms": 0.375, "formation_energy_eV_per_atom": -1.07, "structure_is_from": "the Materials Project"}], "energy_above_that_mixture_meV_per_atom": 158}, "structure": {"cell": {"a": 3.156, "b": 6.39, "c": 8.307}, "sites": [["Hf", "2a", 0, 0, 0], ["Co", "2d", 0.5, 0, 0.5], ["Co", "8l", 0, 0.1918, 0.3466], ["B", "4j", 0.5, 0, 0.2481]], "relaxed_in": "r²SCAN", "before_relaxation": {"source": "a calculated one from the Alexandria database", "space_group": "Immm", "cell": {"a": 3.364, "b": 6.13, "c": 8.117}, "sites": [["Hf", "2a", 0, 0, 0], ["Co", "2d", 0.5, 0, 0.5], ["Co", "8l", 0, 0.1928, 0.3474], ["B", "4j", 0.5, 0, 0.2512]]}}, "run_times": {"relaxation_and_ground_state": ["The learned potential PET-OMat, first guess at the structure, which DFT may not use (8 atoms): 9 s on 4 vCPUs (Intel Xeon).", "r²SCAN single point, 7 runs (8 atoms): from 6 s (640 k-points, light settings) to 52 s (640 k-points, spin-polarised, light settings) on 4 vCPUs, summing to 2.8 min.", "r²SCAN single point, 11 runs (spin-polarised): from 7 s (8 atoms, 640 k-points, light settings) to 36 s (32 atoms, 144 k-points, light settings) on 16 vCPUs, summing to 2.8 min.", "r²SCAN relaxation, 5 runs (spin-polarised): from 11 s (8 atoms, 576 k-points, 2 steps) to 37 s (16 atoms, 245 k-points, 8 steps) on 16 vCPUs, summing to 2.2 min.", "r²SCAN single point with band energies (8 atoms, 1,152 k-points, bands at 485 k-points, spin-polarised): 14 s on 16 vCPUs (AMD EPYC).", "r²SCAN single point with density of states (8 atoms, 324 k-points, 2,592-point k-mesh for the density of states, spin-polarised): 10 s on 16 vCPUs (AMD EPYC).", "r²SCAN+SOC single point with density of states (8 atoms, 324 k-points, 2,592-point k-mesh for the density of states): 21 s on 16 vCPUs (AMD EPYC).", "Together these used 1.7 vCPU-hours."]}}